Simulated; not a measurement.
{"formula": "RbThTe2Cl", "space_group": "P2_1/m", "property": "electric field gradients and quadrupole couplings", "method": {"name": "r²SCAN+rVV10", "program": "dft", "known_error": "In our tests on 74 crystals, 83 quadrupole couplings of various elements lay typically 10% from the measured ones, and within 25% four times in five, though small ones can be far off."}, "notes": ["The gradients are for atoms at rest. Vzz is the tensor's principal value of largest size. A coupling is the size of eQVzz/h, for the isotope's tabulated quadrupole moment Q (Stone, IAEA, INDC(NDS)-0833, 2021). A site's number counts its element's sites in the structure's order.", "Spin–orbit coupling is left out, which can move the gradients at and beside Th and Te. In our tests it moved some heavy elements' by next to nothing, and Bi's in Bi₂Se₃ by over half.", "We haven't compared a gradient at Th with measurement, so the known error doesn't cover it.", "The remaining notes are on the crystal's structure and ground state.", "The gap in r²SCAN+rVV10 is typically 20 to 30% too narrow, by our tests."], "caution": "Some of these results are doubtful; see the notes after them.", "values": {"sites": {"Rb": {"Vzz_1e21_V_per_m2": -1.34, "asymmetry": 0.83, "isotope": "87Rb", "quadrupole_coupling_size_MHz": 4.34, "highest_NQR_line_MHz": 2.41}, "Th": {"Vzz_1e21_V_per_m2": -8.43, "asymmetry": 0.97, "isotope": "229Th", "quadrupole_coupling_size_MHz": 634, "highest_NQR_line_MHz": 168}, "Te1": {"Vzz_1e21_V_per_m2": -1.04, "asymmetry": 0.46}, "Te2": {"Vzz_1e21_V_per_m2": -2.39, "asymmetry": 0.61}, "Cl": {"Vzz_1e21_V_per_m2": 3.09, "asymmetry": 0.14, "Vzz_axis": "towards a neighbouring Th", "isotope": "35Cl", "quadrupole_coupling_size_MHz": 6.1, "highest_NQR_line_MHz": 3.06}}}, "structure": {"cell": {"a": 9.281, "b": 4.558, "c": 9.836, "beta": 105.24}, "sites": [["Rb", "2e", 0.223, 0.25, 0.3095], ["Th", "2e", 0.3305, 0.25, 0.8179], ["Te", "2e", 0.6401, 0.25, 0.3832], ["Te", "2e", 0.682, 0.25, 0.9585], ["Cl", "2e", 0.0328, 0.25, 0.7393]], "relaxed_in": "r²SCAN+rVV10", "starting_structure": "a calculated one from the Alexandria database"}, "ground_state": {"method": "r²SCAN+rVV10", "program": "dft", "energy_above_hull_meV_per_atom": 29, "magnetic_order": "none"}, "notes_on_the_results": {"notes": ["By Löwdin's projections, Cl's p orbital along the axis of Vzz holds 1.76 electrons, and the two across it 1.87 each on average. These counts move charge from anions to cations, so they compare only between sites with like neighbours, and to about 0.03 electron. In our tests an imbalance of under 0.2 electron followed the gradient poorly.", "Where the asymmetry is near 1, Vzz's sign and axis say little."]}, "run_times": {"this_property": ["r²SCAN+rVV10 single point with electric field gradients (10 atoms, 100 k-points): 23 s on 16 vCPUs (Intel Xeon).", "r²SCAN+rVV10 single point (10 atoms, 100 k-points): 13 s on 16 vCPUs (Intel Xeon).", "Together these used 9.6 vCPU-minutes."]}}